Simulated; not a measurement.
{"step": "CHNH* → CH* + NH*", "face": "γ-TiAl(110)", "about": "Part of a network of reactions for the thermal atomic layer deposition of TiAl on itself. The slab was cut from the crystal at rev-vdW-DF2's lattice (a = 2.808, c = 4.064 Å), and is 8.4 Å thick, with its lowest 57% of atoms held and Al outermost. Its indices are those of the usual four-atom cell, whose a is √2 times that one. In rev-vdW-DF2 it had the lowest surface energy, by only 1 to 3%, of 8 endings of 5 low-index faces that aren't polar, each in its smallest cell, at chemical potentials midway between those of the film's equilibria with its two neighbouring solids. In rev-vdW-DF2's tests of this slab with Cl, CO and an adatom, a finer k-mesh than the energies' moved an energy of adsorption by up to 0.02 eV (1.3%), a wider cell (where the site was the same) by 0.02 eV (1.4%), and more held layers by 0.09 eV (6.0%), where the percentages are of those energies' mean size. The film is taken to be this form of the crystal, though it may grow in another, or be amorphous. The clean slab has no moment in rev-vdW-DF2, but r²SCAN+rVV10 has a magnetic state that is 5 meV an atom lower, which isn't used.", "method": "Plane-wave PAW DFT in our DFT code. rev-vdW-DF2 made the structures and vibrations, from starts that learned potentials proposed, and r²SCAN+rVV10, optB88-vdW and RPBE are single points on those structures. optB88-vdW is close kin to rev-vdW-DF2, so their agreement shows little, and RPBE has no dispersion, so it binds large fragments too weakly. A star marks what is adsorbed. Each fragment is alone in its cell on a clean face, where a film that grows is crowded and rough. Energies are electronic, with no zero-point energy unless they say so. The slab is Al48Ti36, with its lowest 48 atoms held, in a cell of 1.37 nm² by 22.5 Å, with a dipole correction. Its k-mesh is 2×2 shifted for structures and 3×3 for energies, which are extrapolated from a Gaussian smearing of 0.2 eV. Each energy had a search for lower electronic states. rev-vdW-DF2's also tested for a magnet, and the other methods have spin only where it found one. Wavenumbers are with the slab held still, so by the reduced mass the stretch of a bond to one of its atoms is too low, by up to about half where that atom is much the lighter. Reactants and products are each at their lowest found, and apart, from runs that aren't among those timed here. Atoms count as bonded within 1.22 times the sum of their covalent radii plus 0.1 Å, and hollows of different stacking aren't told apart.", "search": "The learned potential PET-MAD began 18 scans and 40 guesses with the bonds half made, and refined the lowest, which it also tried at 24 other places. Another learned potential climbed from 32 copies of the lowest tops. DFT tried 1 of the lowest paths, and a lower one may exist. Moves between sites and conformers are taken to be faster than the step. One calculator jumped between all these structures, which is the likely cause of any warning on its trajectory's energy.", "known_errors": ["Against 15 barriers of small molecules on Ru, Rh, Ir and NiAl, derived from measurements (three are those of functionals that match molecular beams, one of them RPBE), the mean absolute error was 0.41 eV (46% of the mean size) in rev-vdW-DF2, 0.50 (55%) in r²SCAN+rVV10, 0.35 (39%) in optB88-vdW and 0.16 (18%) in RPBE. On average rev-vdW-DF2 put the 7 from the gas 0.56 eV (77%) too low, the 5 splittings on the surface 0.29 eV (31%) too low and the 3 recombinations 0.28 eV (22%) too high. In rev-vdW-DF2, 29 differences between them of over 0.2 eV (0.87 on average) were 58% off, and 86% had the right sign. So rev-vdW-DF2 missed our pass mark (0.2 eV and 25%, with differences under 50% off and 85% right in sign). RPBE met it. Trends between faces are barely tested. No measured case had a halogen, a precursor or a large ligand, or was on Mo or a silicide.", "A random 162 steps were searched again on PET-MAD alone, about three times as hard and from another seed. In rev-vdW-DF2 its top was over 0.1 eV lower (about 14% of a typical barrier) in 24, and that much higher in 11. Only 10 of the lower ones were converged saddles that lead to the products, and those were at most 0.5 eV lower.", "As a test of the program alone, VASP made r²SCAN+rVV10 single points on the same structures for 1099 steps of smaller fragments without spin. Its barriers differed from our DFT code's by a mean 0.004 eV (0.6% of their mean size), and by at most 0.03."], "outcome": "The top is a saddle that was converged on DFT's forces, with a negative curvature along its mode. DFT relaxations from its two sides gave the structures before and after it. Those could stop at 0.05 eV/Å, so either may be a shelf and no true minimum.", "top_above_the_reactants_eV": {"rev-vdW-DF2": 0.38, "r²SCAN+rVV10": 0.35, "optB88-vdW": 0.34, "RPBE": 0.37, "range": "0.04 eV, 11% of their mean size (0.04 eV without RPBE)"}, "reaction_energy_eV": {"rev-vdW-DF2": -1.31, "r²SCAN+rVV10": -1.47, "optB88-vdW": -1.37, "RPBE": -1.24, "range": "0.23 eV, 17% of their mean size (0.16 eV without RPBE)", "signs": "agree"}, "rates": {"about": "By transition-state theory, at kT/h over the highest in free energy of the top and the two sides, with no tunnelling, diffusion or count of equivalent paths. Where two fragments meet, a constant is per site, and is to be multiplied by both coverages. The adsorbate's atoms vibrate harmonically on a rigid slab, with imaginary modes and those under 50 cm⁻¹ raised to that, which understates the entropy of what is loosely bound.", "°C": [200, 300, 400], "forward": {"rev-vdW-DF2_zero_point_change_to_the_top_eV": -0.06, "rev-vdW-DF2_prefactor_over_the_top_at_300_°C_per_s": "1.4e+13", "log10_rate_constant_per_s": {"rev-vdW-DF2": [9.7, 10.4, 10.8], "r²SCAN+rVV10": [10.0, 10.6, 11.1], "optB88-vdW": [10.1, 10.7, 11.1], "RPBE": [9.7, 10.4, 10.9], "range": [0.4, 0.3, 0.3], "range_without_RPBE": [0.4, 0.3, 0.3]}}, "backward": {"rev-vdW-DF2_zero_point_change_to_the_top_eV": 0.03, "rev-vdW-DF2_prefactor_over_the_top_at_300_°C_per_s": "5.1e+12", "log10_rate_constant_per_s": {"rev-vdW-DF2": [-5.5, -2.3, -0.1], "r²SCAN+rVV10": [-6.9, -3.5, -1.1], "optB88-vdW": [-5.8, -2.6, -0.3], "RPBE": [-4.8, -1.7, 0.4], "range": [2.1, 1.8, 1.5], "range_without_RPBE": [1.4, 1.2, 1.0]}}}, "in_rev-vdW-DF2": {"apart": {"CHNH*": "C to 1 Al and 2 Ti; H to 1 Ti; N to 1 Al and 1 Ti", "CH*": "C to 2 Al and 2 Ti", "NH*": "N to 2 Al and 2 Ti"}, "along_the_path": {"before": {"eV_against_the_top_on_the_structures_mesh": -0.19, "parting_C1–N3_Å": 1.5, "bonded": "C to 2 Al and 2 Ti; N to 2 Al and 1 Ti"}, "top": {"eV_against_the_top_on_the_structures_mesh": 0.0, "parting_C1–N3_Å": 1.82, "bonded": "C to 2 Al and 2 Ti; N to 2 Al and 1 Ti"}, "after": {"eV_against_the_top_on_the_structures_mesh": -1.04, "parting_C1–N3_Å": 2.7, "bonded": "C to 2 Al and 2 Ti; N to 2 Al and 1 Ti"}}, "at_the_top": {"bonds_to_the_slab_Å": {"C1–Ti(s)": [2.17, 2.19], "C1–Al(s)": [2.2, 2.22], "N3–Al(s)": [1.91, 1.97], "N3–Ti(s)": [2.35]}, "own_bonds_Å": {"C1–H2": 1.1, "C1–N3": 1.82, "N3–H4": 1.02}, "bader_charge_e": -2.41, "bader_charges_e": {"C1": -1.21, "H2": 0.04, "N3": -1.61, "H4": 0.37}, "work_function_eV": {"clean": 4.29, "with_it": 3.94}, "d_band_centre_of_the_bonded_atoms_when_clean_eV": 1.13, "largest_move_of_a_slab_atom_Å": 0.31, "wavenumbers_cm-1": "532i 200 355 376 453 475 669 743 959 1054 2986 3385", "structure_Å": "C1 0.00 0.00 0.43; H2 -0.14 0.29 1.48; N3 1.18 -1.35 0.80; H4 0.87 -1.59 1.74; Ti(s) -0.09 -1.47 -1.19; Ti(s) -0.02 1.29 -1.31; Al(s) 2.20 0.12 0.13; Al(s) -2.17 -0.10 0.05; Al(s) 1.99 -2.93 -0.04"}}, "run_times": ["a search for a fragment's poses with the learned potential PET-MAD (88 atoms): 203 s on 16 vCPUs (Intel Xeon).", "a search for a step's saddles with the learned potential PET-MAD (88 atoms): 671 s on 16 vCPUs (AMD EPYC).", "rev-vdW-DF2 search for a saddle and its ends in our DFT code, with the learned potential PET-MAD choosing the steps (88 atoms): 230 s on 16 vCPUs (AMD EPYC).", "rev-vdW-DF2 relaxation of a slab in our DFT code (84 atoms): 24 s on 16 vCPUs (AMD EPYC).", "rev-vdW-DF2 single point on a slab in our DFT code, with a search for lower electronic states, 3 runs (84 to 88 atoms): 16 to 269 s each on 16 vCPUs (AMD EPYC).", "r²SCAN+rVV10 single point on a slab in our DFT code, with a search for lower electronic states, 2 runs (84 to 88 atoms): 80 to 242 s each on 16 vCPUs (AMD EPYC, Intel Xeon).", "optB88-vdW single point on a slab in our DFT code, with a search for lower electronic states, 2 runs (84 to 88 atoms): 35 to 40 s each on 16 vCPUs (AMD EPYC).", "RPBE single point on a slab in our DFT code, with a search for lower electronic states, 2 runs (84 to 88 atoms): 23 to 41 s each on 16 vCPUs (AMD EPYC).", "searches for saddles and their ends with a learned potential, and not DFT (88 atoms): 14 s on one shared H100.", "rev-vdW-DF2 force constants of an adsorbate by finite differences in our DFT code (88 atoms): 505 s on 16 vCPUs (Intel Xeon)."]}